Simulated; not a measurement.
{"material": "Ruddlesden–Popper Sr₃Ti₂O₇ with 1 La for Sr and 1 Na for Sr in 2 formula units, in the lowest arrangement found, stress-free", "wanted": "its permittivity, soft modes and gap, as a capacitor's dielectric", "series": ["Ruddlesden–Popper Sr₃Ti₂O₇ with 1 La for Sr in 2 formula units, made neutral, in the lowest arrangement found, stress-free: what makes it neutral changes", "Ruddlesden–Popper Sr₃Ti₂O₇ with n times 1 La for Sr and 1 Na for Sr, in the lowest arrangement found, stress-free: the share changes"], "method": "Plane-wave PAW DFT in VASP 6.6.1 (a patched build, r10 and r13), at 0 K and without spin, in a neutral periodic cell, Sr₄LaNaTi₄O₁₄. It has a cutoff of 600 eV, mostly the GW potentials, a correction for Pulay stress, and 16 k-points, moved a quarter of a step off Γ. The learned potential PET-MAD relaxed all 8 distinct arrangements of the added and missing atoms. It then searched for distortions from 178 shaken starts, and PBEsol relaxed its lowest 6 minima and went on from the lowest. The arrangements had two searches, of which the second and longer favoured symmetric ones, and replaced the first only if PBEsol put it 3 meV per formula unit lower. Each functional relaxed the atoms and the lattice itself, and went on downhill wherever a vibration at Γ was unstable, alone or with a strain, whose stiffness was taken from the learned potential. So only distortions with this cell's period were tried. Force constants are by central differences: along all 69 directions in PBEsol, and along the soft and polar ones (22 in r²SCAN+rVV10 and 20 in the LDA) in the others, with PBEsol's between the rest. Optical permittivities and Born charges are by perturbation theory, which VASP doesn't have for meta-GGAs. So each permittivity that is labelled r²SCAN+rVV10 has that functional's structure and forces, but PBEsol's optical part and Born charges on that structure. For fields of 1 MV/cm, the atoms are relaxed at fixed strain under the field's forces on their zero-field Born charges, with the symmetry that the field leaves. Gaps are on a finer mesh through Γ. A hybrid's is for the r²SCAN+rVV10 structure, as PBEsol's gap there plus the hybrid's change from it on a coarse mesh. The dielectric-dependent hybrid is PBE0 with its share of exact exchange set to 1 over PBEsol's mean optical permittivity there. In r²SCAN+rVV10 the force on an atom of Na has a numerical ripple as it crosses the real-space grid. That was measured by sliding the whole crystal rigidly, at one k-point, and taken off the force constants, though some of it remains in the structure and in the values in a field. ", "definitions": "Permittivities are relative and at fixed strain, for one domain with classical ions at 0 K, and have no part from moving walls, hopping defects or carriers. a, b and c are the conventional axes of the ideal Ruddlesden–Popper structure, as this cell deforms them. Where it shears them, values along a, b and c are along the three perpendicular directions that lie nearest to them. A mean is a third of the trace. A numerical range is for every force constant being 0.1 eV/Å² stiffer or softer, and a permittivity is given as over a value where a direction that carries a dipole is too flat to resolve. The permittivity between two fields is the change in electric displacement over the change in field, each applied to the relaxed cell. An axis's soft mode is the lowest transverse vibration that gives at least a tenth of the ions' permittivity along it, or else the one that gives most. Where several give about a tenth, a slight change in the forces can change which that is. A negative frequency is an imaginary one. A polar distortion is one that allows a polarisation which the ions on their ideal sites wouldn't, and may be only a dopant's off-centring. Shifts are from the nearest ideal sites, less the anions' mean shift. Their polarisation has no part from the electrons, and includes that of the atoms that move around a dopant or vacancy, which isn't ferroelectricity. Space groups hold within 0.012 Å, and coordinations are Hoppe's effective ones. A cell's framework is the bonds of the cations on Ti's sites, up to 1.3 times each one's mean length. The cell counts as its phase while it keeps most of the ideal framework's bonds, gains few others, and keeps roughly its shape, so it may be tilted, distorted, or rebuilt around a dopant.", "known_errors": ["Against measurements, where the first method is judged by marks that were set beforehand. In these checks alone, a cell with any polar distortion counts as having a 1/ε of 0, since none of the measured crystals is ferroelectric.", "1/ε of titanates and KTaO₃ at room temperature, in r²SCAN+rVV10, PBEsol and the LDA: 5 values are off by a mean 46%, 61% and 32%, or with signs −43%, −61% and −12% (mark 20%). That misses. Scored again afterwards, with each polar cell's own permittivity: 5 values are off by a mean 36%, 42% and 32%, or with signs −33%, −41% and −12%.", "1/ε of rutile, titanates and BaZrO₃ under 50 K, in r²SCAN+rVV10, PBEsol and the LDA: 6 values are off by a mean 32%, 49% and 31%, or with signs −27%, −49% and −2.7% (mark 20%). That misses.", "1/ε between undoped oxides or their axes, in r²SCAN+rVV10, PBEsol and the LDA: 20 changes are off by 23%, 24% and 26% of their mean size (mark 50%); the sign is right in 20, 20 and 20 of 20 (mark 80%). That passes. Scored again afterwards, with each polar cell's own permittivity: 20 changes are off by 24%, 26% and 26% of their mean size; the sign is right in 20, 19 and 20 of 20.", "1/ε with doping or alloying, in rutile, perovskites and MgO, where Al in rutile has only a sign, in r²SCAN+rVV10, PBEsol and the LDA: 7 changes are off by 132%, 122% and 136% of their mean size (mark 50%); the sign is right in 8, 5 and 7 of 10 (mark 80%). That misses. Scored again afterwards, with each polar cell's own permittivity: 7 changes are off by 62%, 72% and 63% of their mean size; the sign is right in 8, 6 and 7 of 10.", "Whether a crystal, alloy or strained film is ferroelectric when cold, in r²SCAN+rVV10, PBEsol and the LDA: it's right in 17, 15 and 17 of 19 (mark 80%). That passes.", "SrTiO₃'s permittivity between ±1 MV/cm at room temperature, from a fit that is probably extrapolated, and which of two directions in rutile a field lowers more, in r²SCAN+rVV10, PBEsol and the LDA: 1 value is off by 39%, 54% and 17%, or with signs 39%, 54% and 17% (mark 30%); the sign is right in 1, 1 and 1 of 1 (mark 100%). That misses.", "Undoped oxides' soft modes at room temperature, in r²SCAN+rVV10, PBEsol and the LDA: 11 values are off by a mean 17%, 27% and 15%, or with signs −14%, −27% and −9% (mark 15%). That misses.", "Undoped oxides' lattice constants at room temperature, in r²SCAN+rVV10, PBEsol and the LDA: 12 values are off by a mean 0.2%, 0.3% and 1.2%, or with signs −0.2%, −0.3% and −1.2% (mark 0.5%). That passes.", "Undoped oxides' optical permittivity, which for the first method is PBEsol's on its structure, in r²SCAN+rVV10, PBEsol and the LDA: 7 values are off by a mean 15%, 16% and 15%, or with signs 15%, 16% and 15% (mark 10%). That misses.", "Undoped oxides' gaps, mostly optical ones, in HSE06, the dielectric-dependent hybrid, r²SCAN+rVV10, PBEsol and the LDA: 18 values are off by a mean 8%, 6%, 29%, 42% and 40%, or with signs −2.6%, 3.0%, −29%, −42% and −40% (mark 10%); 11 changes are off by 38%, 20%, 38%, 48% and 43% of their mean size (mark 50%); the sign is right in 10, 11, 10, 9 and 10 of 11 (mark 80%). That passes.", "A ferroelectric cell's permittivity is that of one frozen domain. So a dopant or strain that makes it more polar can lower it here, and yet raise it at room temperature, by bringing the Curie point nearer. No such permittivity has a check against measurements.", "A finer k-mesh moved a soft mode's force constant by up to 0.1 eV/Å² in rutile, anatase and SrTiO₃, which is about 3% of a permittivity of 100, and 30% of one of 1,000. Equivalent axes can differ by as much. Four cases were repeated whole on finer meshes, which moved their gaps by under 1%.", "In the first 63 repeats in Quantum ESPRESSO, with other potentials, PBEsol's 1/ε differed by a median 3%. Soft crystals differed more: KTaO₃'s permittivity was about 330 here and 2,500 there, and BaO's 109 and 75.", "A doped cell is one arrangement, and not an average over them. So the arrangement, and the cell's shape, can decide the sign of a change, and of a trend with the share.", "The learned potential slightly favours polar forms. Of the first 135 cells that were searched again from another seed, two ended lower, by 1 and 4 meV per formula unit. "], "doubts": ["Some of these results are doubtful; see the notes after them."], "static_permittivity_along_a_b_c": {"r²SCAN+rVV10": [126, 107, 21.4], "PBEsol": [126, 123, 22.1], "LDA": [97.2, 89.4, 21.1]}, "mean_static_permittivity": {"r²SCAN+rVV10": 84.7, "PBEsol": 90.3, "LDA": 69.2}, "principal_static_permittivities": {"r²SCAN+rVV10": [21.4, 98.8, 134], "PBEsol": [22.1, 109, 140], "LDA": [21.1, 82.8, 104]}, "optical_permittivity_along_a_b_c": {"PBEsol on the r²SCAN+rVV10 structure": [5.49, 5.47, 5.02], "PBEsol": [5.47, 5.47, 5.01], "LDA": [5.5, 5.49, 5.05]}, "along a (the most polarisable axis in PBEsol)": {"static_permittivity's_numerical_range": {"r²SCAN+rVV10": [110, 161], "PBEsol": [115, 143], "LDA": [89.9, 108]}, "permittivity_between_fields_of_±1_MV_per_cm": {"r²SCAN+rVV10": 124, "PBEsol": 125, "LDA": 96.4}, "polarisation_gained_in_each_field_uC_per_cm2": {"r²SCAN+rVV10": [9.87, 11.85], "PBEsol": [12.18, 9.69], "LDA": [8.88, 8.03]}, "energy_stored_in_each_field_J_per_cm3": {"r²SCAN+rVV10": [4.51, 4.73], "PBEsol": [6.03, 4.55], "LDA": [4.48, 3.9]}}, "soft_mode_along_a_b_c_per_cm": {"r²SCAN+rVV10": [54, 115, 183], "PBEsol": [59, 107, 176], "LDA": [62, 113, 184]}, "its_share_of_the_ions'_permittivity": {"r²SCAN+rVV10": [0.32, 0.17, 0.12], "PBEsol": [0.12, 0.23, 0.12], "LDA": [0.13, 0.14, 0.12]}, "the_cell's_lowest_and_highest_optical_vibration_per_cm": {"PBEsol": [59, 810]}, "gap_eV": {"r²SCAN+rVV10": 2.51, "PBEsol": 2.13, "LDA": 2.11, "HSE06": 3.66, "dielectric-dependent hybrid": 3.82}, "dielectric-dependent_hybrid's_share_of_exact_exchange": 0.188, "space_group": {"r²SCAN+rVV10": "P1, with a polar distortion", "PBEsol": "P1, with a polar distortion", "LDA": "P1, with a polar distortion"}, "a_b_c_A": {"r²SCAN+rVV10": [3.867, 3.865, 20.367], "PBEsol": [3.862, 3.864, 20.298], "LDA": [3.825, 3.826, 20.109]}, "angles_deg": {"r²SCAN+rVV10": [89.9, 90.0, 89.9], "PBEsol": [89.9, 90.1, 89.9], "LDA": [89.9, 90.1, 89.9]}, "volume_per_formula_unit_A3": {"r²SCAN+rVV10": 152.18, "PBEsol": 151.45, "LDA": 147.16}, "mean_polar_shift_of_Ti_along_a_b_c_A": {"r²SCAN+rVV10": [0.004, 0.008, 0.059], "PBEsol": [0.004, 0.013, 0.059], "LDA": [0.004, 0.009, 0.057]}, "polarisation_of_the_ions'_shifts_by_formal_charges_uC_per_cm2": {"r²SCAN+rVV10": 6.7, "PBEsol": 7.2, "LDA": 6.9}, "mean_angle_at_the_anions_that_join_octahedra_deg": {"r²SCAN+rVV10": 168.9, "PBEsol": 167.5, "LDA": 167.5}, "what_explains_them_in_r²SCAN+rVV10": {"by_element": {"Sr": {"mean_bond_A": 2.667, "shortest_bond_A": 2.442, "coordination": 9.1, "largest_shift_A": 0.08, "mean_PBEsol_born_charge_along_a_b_c_e": [2.44, 2.41, 2.82]}, "La": {"mean_bond_A": 2.676, "shortest_bond_A": 2.543, "coordination": 11.2, "largest_shift_A": 0.07, "mean_PBEsol_born_charge_along_a_b_c_e": [4.21, 4.29, 3.56]}, "Na": {"mean_bond_A": 2.674, "shortest_bond_A": 2.48, "coordination": 8.4, "largest_shift_A": 0.08, "mean_PBEsol_born_charge_along_a_b_c_e": [1.12, 1.13, 1.35]}, "Ti": {"mean_bond_A": 1.942, "shortest_bond_A": 1.838, "coordination": 5.8, "largest_shift_A": 0.16, "mean_PBEsol_born_charge_along_a_b_c_e": [6.78, 6.75, 5.29]}, "O": {"largest_shift_A": 0.24, "mean_PBEsol_born_charge_along_a_b_c_e": [-3.01, -3.0, -2.67]}}, "framework's_bonds": {"ideal": 24, "lost": 0, "new": 0}, "valence_edge": {"over_the_mean_potential_at_the_oxygen_cores_eV": 121.99, "elements'_shares": {"O": 0.97}}, "conduction_edge": {"over_the_mean_potential_at_the_oxygen_cores_eV": 124.51, "elements'_shares": {"Ti": 0.95}}}, "changes": {"from": "Ruddlesden–Popper Sr₃Ti₂O₇, stress-free", "1000 over the mean static permittivity": {"r²SCAN+rVV10": 1.9, "PBEsol": 3.9, "LDA": 3.2, "methods_agree_on_the_sign": "yes"}, "the permittivity between fields of ±1 MV/cm along the most polarisable axis": {"r²SCAN+rVV10": 11.0, "PBEsol": -11.0, "LDA": -9.6, "methods_agree_on_the_sign": "no"}, "the gap, in eV": {"r²SCAN+rVV10": 0.16, "PBEsol": 0.21, "LDA": 0.2, "HSE06": 0.19, "dielectric-dependent hybrid": 0.21, "methods_agree_on_the_sign": "yes"}}, "second_code": {"method": "PBEsol in Quantum ESPRESSO 7.5, with PseudoDojo's norm-conserving potentials at 100 Ry, on VASP's PBEsol structure and k-points. It has its own optical permittivity, Born charges and forces, with the ions free only along VASP's responses to fields. A negative inverse means that this structure is unstable there.", "1000_over_each_principal_static_permittivity": {"VASP": [7.2, 9.2, 45.2], "Quantum ESPRESSO": [7.5, 9.4, 44.2]}, "mean_optical_permittivity": {"VASP": 5.32, "Quantum ESPRESSO": 5.27}, "its_pressure_less_VASP's_GPa": -0.4}, "r²SCAN+rVV10_structure": {"cell_A": [[3.869, 3.867, 0.002], [3.865, -3.862, -0.005], [-1.931, -1.941, -10.184]], "fractional_positions": {"Sr": "0.1874 0.5014 0.3745; 0.9974 0.4993 0.9938; 0.6856 0.0034 0.3749; 0.3136 0.9999 0.6281", "La": "0.5033 0.9968 0.9957", "Na": "0.8197 0.4957 0.6283", "Ti": "0.3990 0.4993 0.7965; 0.0970 0.9998 0.1938; 0.8988 0.9994 0.7949; 0.5994 0.5006 0.1979", "O": "0.1524 0.2568 0.8197; 0.1789 0.7705 0.8181; 0.2920 0.4978 0.6151; 0.3679 0.2219 0.1822; 0.6367 0.2300 0.8125; 0.2026 0.0023 0.3874; 0.8174 0.0074 0.6146; 0.9821 0.9949 0.0027; 0.3212 0.7289 0.1881; 0.6636 0.7394 0.8050; 0.8209 0.7771 0.1956; 0.8686 0.2716 0.1938; 0.6814 0.4964 0.3850; 0.5131 0.5094 0.0020"}}, "notes_on_the_results": {"doubts": ["In r²SCAN+rVV10, PBEsol and the LDA the cell is polar, so its permittivity may be a frozen ferroelectric's, and far from that at room temperature."]}, "run_times": ["a search with the learned potential PET-MAD (24 atoms): 84 s on 16 vCPUs (AMD EPYC).", "a search with the learned potential PET-MAD (24 atoms): 142 s on 32 vCPUs (Intel Xeon).", "PBEsol permittivity and Born charges by perturbation theory in Quantum ESPRESSO (24 atoms): 4,080 s on 16 vCPUs (AMD EPYC).", "PBEsol forces on displaced atoms in Quantum ESPRESSO, 3 runs (24 atoms): 674 to 720 s each on 16 vCPUs (AMD EPYC)."]}